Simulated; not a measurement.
{"formula": "TlInNpBr6", "space_group": "P4_2nm", "property": "magnetic ground state among collinear orders", "method": {"name": "r²SCAN+U (U = 1 eV on Np)", "program": "dft", "known_error": "Our tests don't give its error for the magnetic order of a compound of Np or Pu, and it can choose the wrong order, or give one to a crystal that really has none."}, "notes": ["The moments are spins alone, and a site's is that within a sphere whose radius is about 0.4 of its atom's shortest bond.", "A label such as Br3 counts that element's sites, in the structure's order.", "The values with spin–orbit coupling rest on a further run, with no atom moved and the spins started along c. All the others leave it out. A small change in an actinide's spin doesn't show that the coupling matters little.", "The moments on neptunium are the spins alone, without the orbital moment, which opposes the spin and is usually as large or larger. The real moments on neptunium, and their order, may be quite different, or they may vanish."], "caution": "Some of these results are doubtful; see the notes after them.", "values": {"magnetic_order": "antiferromagnetic", "kind_of_order_is_decided_in_this_method": true, "net_moment_μB_per_formula_unit": 0.0, "site_moments_μB": {"Np": [3.01, -3.01], "Br3": [0.03, -0.03]}, "with_spin_orbit": {"sizes_of_spin_moments_μB": {"Np": 2.86}}, "without_it_on_the_same_k_points": {"sizes_of_spin_moments_μB": {"Np": 3.01}}, "list_of_orders": [{"order": "the ground state's order (spins opposed in all of the Np–Np pairs at 7.36 Å and all at 8.63 Å)", "energy_meV_per_magnetic_atom": -0.8}, {"order": "spins opposed in half of the Np–Np pairs at 7.36 Å and half at 8.63 Å", "energy_meV_per_magnetic_atom": -0.8}, {"order": "spins opposed in all of the Np–Np pairs at 7.36 Å and half at 8.63 Å", "energy_meV_per_magnetic_atom": -0.8}, {"order": "spins opposed in all of the Np–Np pairs at 7.36 Å and none at 8.63 Å", "energy_meV_per_magnetic_atom": -0.7}, {"order": "parallel spins", "energy_meV_per_magnetic_atom": 0}]}, "structure": {"cell": {"a": 7.359, "c": 13.778}, "sites": [["Tl", "2a", 0, 0, 0], ["In", "2a", 0, 0, 0.3305], ["Np", "2a", 0, 0, 0.6642], ["Br", "4c", 0.182, 0.182, 0.5154], ["Br", "4c", 0.1867, 0.1867, 0.8089], ["Br", "4c", 0.2342, 0.2342, 0.1659]], "relaxed_in": "r²SCAN+U (U = 1 eV on Np)", "starting_structure": "a calculated one from the Alexandria database"}, "ground_state": {"method": "r²SCAN+U", "program": "dft", "energy_above_hull_meV_per_atom": 134}, "notes_on_the_results": {"notes": ["By their coarse meshes of k-points, the list's energies can be several meV off.", "Spins are opposed in all of the Np–Np pairs at 7.36 Å and in half at 8.63 Å. The spins form (111) layers 2.4 Å apart, two up and two down. With its spins parallel, the net moment is 3.00 μB per formula unit, which counts the spin outside the spheres too. The spins lie 7.4 Å or more apart and hardly couple, so they would be paramagnetic at all but the lowest temperatures.", "This is the lowest state found from seven collinear starts. The list's distances and energies, per Np, are from rougher runs with fewer k-points, on the structure relaxed from parallel spins. With the full k-points, and relaxed only where that promised a gain, this state lies 0.8 meV per Np below parallel spins. Relaxing this order promised next to no gain, so its structure is the one to which the parallel start relaxed. The list leaves out further states, from −0.3 up.", "The electrons with a U may settle in several states, and this is the lowest that a search found in this cell."]}}